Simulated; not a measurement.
{"formula": "NdIrGe", "space_group": "Pnma", "property": "Bader charges", "method": {"name": "r²SCAN, with Bader's analysis of the density", "program": "our DFT code", "known_error": "In our tests on ten compounds of lanthanides with 4f in the core, our DFT code's charge on the lanthanide was 0.03 to 0.08 e higher than VASP's, and no other element's differed by more."}, "notes": ["A Bader charge is not an oxidation state: in a salt it's usually smaller, and in an alloy it also counts how the atoms share the space.", "Our own script averages the atoms' charges, and gives any maximum of the density on a bond between two like atoms of a non-metal or metalloid to those atoms.", "Electrons between the atoms, as in an electride, count as an atom's unless the density has a maximum there.", "The values leave out spin–orbit coupling.", "The remaining notes are on the crystal's structure and ground state.", "Nd is calculated as trivalent, with its 4f electrons held in the core, so their moment and levels are left out. Its PAW file is pslibrary's, regenerated with an added f projector that was set by agreement with VASP.", "The ground state's values with spin–orbit coupling are our DFT code's without it, plus the changes that VASP finds in r²SCAN, since our DFT code can't add it with our PAW files that hold 4f electrons in the core."], "caution": "The crystal's structure or ground state is in some doubt; see the notes after the results.", "structure": {"cell": {"a": 7.203, "b": 4.456, "c": 7.498}, "sites": [["Nd", "4c", 0.0164, 0.25, 0.1959], ["Ir", "4c", 0.3036, 0.25, 0.9094], ["Ge", "4c", 0.1779, 0.25, 0.585]], "relaxed_in": "r²SCAN", "starting_structure": "a calculated one from the Materials Project"}, "values": {"mean_charges_e": {"Nd": 1.53, "Ir": -1.38, "Ge": -0.15}, "mean_basin_volumes_Å3": {"Nd": 18.6, "Ir": 24.2, "Ge": 17.4}}, "ground_state": {"method": "r²SCAN", "program": "our DFT code", "energy_above_hull_meV_per_atom": 11, "magnetic_order_without_4f_moments": "none"}, "notes_on_the_results": {"notes": ["The remaining notes are on the crystal's structure and ground state.", "Learned potentials relaxed some other structures of this formula and put them higher, and DFT didn't calculate them, so one may still be lower."]}, "run_times": {"this_property": ["Our DFT code, r²SCAN single point with Bader charges (12 atoms, 400 k-points): 18 s on 16 vCPUs (AMD EPYC)."]}}